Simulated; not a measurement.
{"formula": "C7H10O5", "space_group": "P1", "property": "Bader charges", "method": {"name": "r²SCAN+rVV10, with Bader's analysis of the density", "program": "our DFT code", "known_error": "In our tests on over 100 crystals, our DFT code's and VASP's mean charges of an element differed by 0.01 e in the median, and by about 0.3 e at most, in perchlorates, where our DFT code's match a calculation with all the electrons."}, "notes": ["Sites are numbered by element in the order of the structure's list, and are given only where an element's atoms differ by 0.05 e or more.", "A Bader charge is not an oxidation state: in a salt it's usually smaller, and in an alloy it also counts how the atoms share the space.", "Our own script averages the atoms' charges, and gives any maximum of the density on a bond between two like atoms of a non-metal or metalloid to those atoms.", "The remaining notes are on the crystal's structure and ground state.", "In a crystal of molecules, the gap in r²SCAN+rVV10 was typically 35 to 45% narrower than by G₀W₀ in our tests."], "structure": {"cell": {"a": 5.027, "b": 5.33, "c": 7.27, "alpha": 95.55, "beta": 104.21, "gamma": 103.14}, "sites": [["C", "1a", 0, 0, 0], ["C", "1a", 0.0713, 0.1144, 0.4538], ["C", "1a", 0.1739, 0.887, 0.5253], ["C", "1a", 0.6679, 0.556, 0.8632], ["C", "1a", 0.83, 0.9802, 0.2674], ["C", "1a", 0.8884, 0.7138, 0.2175], ["C", "1a", 0.9296, 0.7074, 0.0173], ["H", "1a", 0.0397, 0.7821, 0.6057], ["H", "1a", 0.1064, 0.626, 1.0059], ["H", "1a", 0.2282, 0.0881, 0.0607], ["H", "1a", 0.2357, 0.4388, 0.3688], ["H", "1a", 0.395, 0.9429, 0.6122], ["H", "1a", 0.5511, 0.4011, 0.5945], ["H", "1a", 0.6211, 0.9638, 0.2912], ["H", "1a", 0.7223, 0.5482, 0.2286], ["H", "1a", 0.9362, 0.0412, 0.8538], ["H", "1a", 0.9966, 0.2202, 0.5588], ["O", "1a", 0.1545, 0.7204, 0.3518], ["O", "1a", 0.3005, 0.2852, 0.4087], ["O", "1a", 0.4266, 0.5114, 0.8781], ["O", "1a", 0.7309, 0.4823, 0.7022], ["O", "1a", 0.8406, 0.1122, 0.1077]], "relaxed_in": "r²SCAN+rVV10", "starting_structure": "a measured one from the Crystallography Open Database"}, "values": {"mean_charges_e": {"C": 0.58, "H": 0.18, "O": -1.18}, "charges_of_unlike_sites_e": {"C1": 0.48, "C2": 0.49, "C3": 0.44, "C4": 1.66, "C5": 0.5, "C6": 0.46, "C7": 0.01, "H1": 0.08, "H2": 0.12, "H3": 0.06, "H4": 0.64, "H5": 0.05, "H6": 0.65, "H7": 0.07, "H8": 0.07, "H9": 0.04, "H10": 0.07, "O1": -1.11, "O2": -1.19, "O3": -1.25, "O4": -1.24, "O5": -1.1}, "mean_basin_volumes_Å3": {"C": 6.8, "H": 5.5, "O": 15.5}}, "ground_state": {"method": "r²SCAN+rVV10", "program": "our DFT code", "energy_above_hull_meV_per_atom": 228, "magnetic_order": "none"}, "notes_on_the_results": {"notes": ["The remaining notes are on the crystal's structure and ground state.", "Its volume ends 5% smaller than in the measured structure from which it began. The calculation leaves out thermal and zero-point expansion."]}, "run_times": {"this_property": ["Our DFT code, r²SCAN+rVV10 single point with Bader charges (22 atoms, 252 k-points): 15 s on 16 vCPUs (AMD EPYC)."]}}